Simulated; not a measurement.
{"formula": "Ba3ZrTi2O9", "space_group": "P-3m1", "property": "dielectric response", "method": {"name": "r²SCAN perturbation theory, at 0 K", "program": "dft", "known_error": "In our tests against measurements, in r²SCAN, electronic permittivities over 5, in transition metals' compounds, were typically 16% too high (12 crystals)."}, "notes": ["The indices and the reflectance, at normal incidence, hold well below the gap and above the vibrations, and the polarisability is by Clausius and Mossotti's relation. A single permittivity is a mean over directions, and the single index and the reflectance follow from the mean electronic permittivity. The principal indices are listed lowest first, and the birefringence is their spread.", "Tensors have x along a and y in the plane of a and b, and a Born tensor is that of the atom at its site's listed position, with a row for each direction of the field. An element's sites are numbered in the structure's order.", "The listed frequencies are harmonic, at Γ and transverse, with each degenerate set given once, and a negative one is imaginary. Stability away from Γ wasn't calculated.", "The remaining notes are on the crystal's structure and ground state.", "The gap in r²SCAN is typically 20 to 30% too narrow, by our tests."], "caution": "Some of these results are doubtful; see the notes after them.", "values": {"static_permittivity": null, "electronic_permittivity": 5.41, "ionic_permittivity": null, "refractive_index": 2.33, "principal_refractive_indices": [2.322, 2.327, 2.327], "birefringence": 0.005, "reflectance_below_the_gap": 0.159, "electronic_polarisability_Å3_per_formula_unit": 28.6, "static_permittivity_tensor": null, "electronic_permittivity_tensor": [[5.41, 0, 0], [0, 5.41, 0], [0, 0, 5.39]], "born_charges_e": [{"site": "Ba1", "mean": 2.71, "tensor": [[2.82, 0, 0], [0, 2.82, 0], [0, 0, 2.49]]}, {"site": "Ba2", "mean": 2.74, "tensor": [[2.69, 0, 0], [0, 2.69, 0], [0, 0, 2.84]]}, {"site": "Zr", "mean": 6.74, "tensor": [[6.61, 0, 0], [0, 6.61, 0], [0, 0, 7.02]]}, {"site": "Ti", "mean": 6.76, "tensor": [[6.84, 0, 0], [0, 6.84, 0], [0, 0, 6.61]]}, {"site": "O1", "mean": -3.18, "tensor": [[-2.04, 0, 0], [0, -4.47, -1.59], [0, -1.5, -3.04]]}, {"site": "O2", "mean": -3.15, "tensor": [[-3.64, 0.89, -1.32], [0.89, -2.6, 0.76], [-1.35, 0.78, -3.21]]}], "infrared_active_frequencies_cm-1": [-123, -58, 114, 115, 157, 159, 196, 269, 283, 305, 395, 418, 444, 472, 477, 734], "permittivity_that_each_adds": null, "other_optical_frequencies_cm-1": [103, 115, 194, 194, 195, 271, 330, 342, 385, 454, 477, 771], "highest_polar_longitudinal_frequency_cm-1": 743}, "structure": {"cell": {"a": 5.742, "c": 7.042}, "sites": [["Ba", "1a", 0, 0, 0], ["Ba", "2d", "1/3", "2/3", 0.3275], ["Zr", "1b", 0, 0, 0.5], ["Ti", "2d", "1/3", "2/3", 0.8375], ["O", "3e", 0.5, 0, 0], ["O", "6i", 0.1719, 0.8281, 0.674]], "relaxed_in": "r²SCAN", "starting_structure": "a calculated one from the Alexandria database"}, "ground_state": {"method": "r²SCAN", "program": "dft", "energy_above_hull_meV_per_atom": 6, "magnetic_order": "none"}, "notes_on_the_results": {"notes": ["The static permittivity is too unsure to count as a result. A vibration at Γ is imaginary, at 123i cm⁻¹, so in r²SCAN the crystal would distort, unless zero-point motion or heat holds it. The ions' response holds only at a minimum. Moving the atoms along the vibration at 123i cm⁻¹ would lower the space group to Cm or C2, or further, depending on how its components are combined. From the electrons and the real vibrations alone, the static permittivity would be 9.38 in the plane of a and b and 16.6 along c, with a mean of 11.8. That leaves out a polar vibration that came out imaginary or at zero, so a real crystal's value may be far higher for a field along that vibration's dipole.", "The lowest optical vibration's kinetic energy is 61% O and 32% Ti, and the highest one's 96% O.", "By site, the lowest vibration's kinetic energy is 36% O1, 32% Ti and 25% O2.", "The structure's symmetry forbids piezoelectricity."]}, "run_times": {"this_property": ["r²SCAN DFPT Γ-point phonons, permittivity and Born charges with their ground state (15 atoms, 100 k-points, further k-points of its own for the field's response): 43 s on 16 vCPUs (AMD EPYC)."]}}